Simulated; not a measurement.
{"series": "Crystals of Ti with 2 ligands bound by 1 Cl, 1 ligand bound by 1 N, 1 ligand bound by 5 C", "what_changes": "the ligands, or the crystal's form", "about": "These values are gathered from the members' own records, and the series may have further members that aren't given here. A pair of members is compared in the methods that have both. The methods disagree on it if two put it in opposite orders, each by more than any stated margin, and it's otherwise too close to tell if one is within that margin. Signs are counted likewise. A percentage is null where the mean size is within the margin. Agreement between methods doesn't show that they're right.", "quantities": [{"quantity": "the static energy of sublimation, in kJ/mol", "methods_and_checks": ["Plane-wave PAW DFT in VASP 6.6.1, at 520 eV, without spin–orbit coupling. rev-vdW-DF2 relaxed the crystal, with its cell and in its starting symmetry unless a mode at Γ proved clearly unstable, and the free molecule. r²SCAN-D4, r²SCAN+rVV10 and, in all but the dearest crystals, PBE0-D4 are single points on those structures. The compound is taken to stay this crystal and to evaporate whole: melting, other crystal forms, the loss of a ligand and decomposition weren't calculated, so a value doesn't show that it can be sublimed. In a check against measurements, rev-vdW-DF2 met our marks for enthalpies and temperatures, but missed our mark for changes between like compounds. They're mostly halides, carbonyls, cyclopentadienyls and β-diketonates, with no amide or alkoxide. Some vibrations, single points and gases' shapes were redone after its first scores. On 69 measured crystals the enthalpy's mean error was 13% in rev-vdW-DF2, 13% in r²SCAN-D4, 19% in r²SCAN+rVV10 and 11% in PBE0-D4, with biases of +8%, +3%, +17% and +3%. Part of that is the measurements', as two of one compound differ by 13% on average, in the 39 that have several. In rev-vdW-DF2 the change between 92 like pairs was off by 14 kJ/mol (81% of its mean size), with the right sign in 40 of the 53 changes of 10 kJ/mol or more. On 29, the kelvins at which a measured pressure is reached were off by 8%, 12%, 8% and 12%, in that order of methods, and the pressures by a mean 1.0, 1.6, 1.0 and 1.7 powers of ten. For the 16 metal-organics, hypothetical packings included, log10 of the calculated pressure over the measured one averaged +1.2, +1.9, +0.1 and +2.4, and 9 M(acac)3's entropies of sublimation were 12 to 20% too high, which r²SCAN+rVV10's high enthalpies offset. Hypothetical packings were off by 24% in 25 enthalpies and 15% in 6 temperatures, in rev-vdW-DF2. The worst temperature, ZrBr4's, was off by -44%."], "members": [{"member": "Ti(C9H7)(NMe2)Cl2 (C9H7 is c1cc[c-]2cccc2c1; NMe2 is C[N-]C) in P2_12_12_1, COD 7010204", "rev-vdW-DF2": 119.0, "r²SCAN-D4": 108.3, "r²SCAN+rVV10": 123.5, "PBE0-D4": 108.3}, {"member": "Ti(hmds)(C5H5)Cl2 (hmds is C[Si](C)(C)[N-][Si](C)(C)C; C5H5 is c1cc[cH-]c1) in P-1, COD 2001884", "rev-vdW-DF2": 123.3, "r²SCAN-D4": 107.5, "r²SCAN+rVV10": 124.4, "PBE0-D4": 107.0}], "agreement": {"margin": 2.0, "all methods": {"on_each_member's_sign": {"agree": 2, "disagree": 0}, "on_each_pair's_order": {"agree": 0, "disagree": 0, "too_close_to_tell": 1}}, "r²SCAN-D4 against rev-vdW-DF2": {"on_each_member's_sign": {"agree": 2, "disagree": 0}, "on_each_pair's_order": {"agree": 0, "disagree": 0, "too_close_to_tell": 1}, "mean_difference": -13.2, "mean_absolute_difference_as_percent_of_the_mean_size": 10.9, "mean_absolute_difference_in_changes_between_members_as_percent_of_their_mean_size": 118.6}, "r²SCAN+rVV10 against rev-vdW-DF2": {"on_each_member's_sign": {"agree": 2, "disagree": 0}, "on_each_pair's_order": {"agree": 0, "disagree": 0, "too_close_to_tell": 1}, "mean_difference": 2.8, "mean_absolute_difference_as_percent_of_the_mean_size": 2.3, "mean_absolute_difference_in_changes_between_members_as_percent_of_their_mean_size": 79.1}, "PBE0-D4 against rev-vdW-DF2": {"on_each_member's_sign": {"agree": 2, "disagree": 0}, "on_each_pair's_order": {"agree": 0, "disagree": 0, "too_close_to_tell": 1}, "mean_difference": -13.5, "mean_absolute_difference_as_percent_of_the_mean_size": 11.1, "mean_absolute_difference_in_changes_between_members_as_percent_of_their_mean_size": 130.2}}}]}